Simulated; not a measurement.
{"formula": "TaMn4Al", "space_group": "F-43m", "property": "optical response and colour of a metal", "method": {"name": "r²SCAN", "program": "dft", "known_error": "In our tests on 21 metals, its reflectance near 633 nm missed the measured one by 4 percentage points in the median, but by 19 to 28 in copper, TiN and AuAl₂, and in an earlier test by 38 in VN."}, "notes": ["The spectrum is that of independent particles, without local fields or spin–orbit coupling. The free electrons' damping isn't calculated, but taken as 0.1 eV. The transitions between bands are smeared by 0.1 eV, and their lifetimes, which would smooth peaks and dips, are left out.", "A reflectance is a flat surface's at normal incidence, and the colour is that of its mirror reflection in daylight. They and ε are means over polarisations. The film is free-standing and has that mean ε, and the sunlight is AM1.5G. The sphere is far smaller than the wavelength, and a value for a range is a mean over photon energy.", "These are the figures of the magnetic order that is given, and can change much with that order. The plasma energy and colour can be far off if the moments are false. Its magnetic order, with its orbitals, has less symmetry than the structure, and so adds to any difference between polarisations. Domains, or warmth, would average that part out.", "The lowest plasmon is taken as the first energy at which ε₁ rises through zero with an ε₂ under 2, or under 5 if that zero is sharp. The strongest peak of energy loss can lie far higher. Over 8 eV ε₁ often grazes zero, so the plasmon can be many eV wide, and another zero could have counted. Its energy hasn't been tested against measurement.", "The remaining notes are on the crystal's structure and ground state.", "r²SCAN can give a metal moments that are too large, or that the real one lacks, and can choose the wrong order."], "caution": "The crystal's structure or ground state is in some doubt; see the notes after the results.", "values": {"unscreened_plasma_energy_of_free_electrons_eV": 2.61, "polarisation_of_plasmon_and_onset": "in the direction in which the crystal conducts best", "lowest_plasmon_eV": 19.68, "interband_onset_eV": null, "reflectance_percent": {"450 nm": 58, "550 nm": 60, "633 nm": 62, "650 nm": 63}, "permittivity_at_633_nm": {"ε1": -3.1, "ε2": 32}, "interband_ε2": {"0.5 eV": 92, "0.75 eV": 49, "1 eV": 47, "1.25 eV": 47, "1.5 eV": 41, "2 eV": 31, "3 eV": 18, "5 eV": 9.4}, "plasmonic_quality_−ε1/ε2_at_633_nm": 0.1, "colour_CIELAB": {"L*": 82, "a*": 1, "b*": 2, "C*": 3}, "sunlight_absorbed_by_an_opaque_piece_percent": 38, "daylight_through_a_10_nm_film_percent": 16, "width_of_hyperbolic_range_eV": null, "absorption_of_a_small_sphere_in_water_um2_per_um3": {"400 to 700 nm": 11, "700 to 1350 nm": 3.2}, "mean_interband_ε2_from_800_to_2500_nm": 50}, "structure": {"cell": {"a": 6.827}, "sites": [["Ta", "4a", 0, 0, 0], ["Mn", "16e", 0.6237, 0.6237, 0.6237], ["Al", "4c", 0.25, 0.25, 0.25]], "relaxed_in": "r²SCAN", "starting_structure": "a calculated one from the Alexandria database"}, "ground_state": {"method": "r²SCAN", "program": "dft", "energy_above_hull_meV_per_atom": 87, "magnetic_order": "antiferromagnetic"}, "notes_on_the_results": {"notes": ["The free electrons' plasma energy is 2.61 eV (2.7 along b, 2.7 along a and 2.4 along c). The plasmon is given for light polarised in the direction in which the crystal conducts best. That polarisation's ε₁ first rises through zero at 0.24 eV, but with an ε₂ of 174 that is too damped to count as a plasmon. The lowest zero that is sharp, or has little loss, is the plasmon at 19.68 eV.", "For light polarised in the direction in which the crystal conducts best, the ε₂ of the transitions between bands is already over 1 at 0.3 eV, the lowest energy that is looked at, so no onset is given. A clear window, in which it stays under 1 just above the plasmon, is looked for only where the plasmon lies under 5 eV.", "The absorption of a small sphere of it in water has no strong, clear peak between 0.5 and 5 eV, but rises to 57 μm² per μm³ by 5 eV. The sphere's plasmon needs ε₁ near −3.5 and a small ε₂.", "From 2.14 eV to 2.47 eV, ε₁ is negative for one polarisation and positive for another, and that is the widest of several such stretches. But to count as hyperbolic it has to be larger in size than ε₂ in both, and no such range is 0.05 eV wide. Within that stretch it comes nearest at 2.36 eV, where ε is −4.1 + 22i along b and 2.2 + 26i along c.", "The order of its spins splits polarisations that the structure makes alike, so its contrast between polarisations and any hyperbolic range may owe something to that order, and aren't given as values.", "The remaining notes are on the crystal's structure and ground state.", "In its magnetic order, a distortion strains the crystal by up to 0.8% and shifts atoms by up to 0.03 Å, which is averaged out in the structure that is given."]}, "run_times": {"this_property": ["r²SCAN single point with independent-particle optics (12 atoms, 500 k-points, 179 bands, k·p interpolation between the k-points, spin-polarised): 92 s on 16 vCPUs (AMD EPYC)."]}}